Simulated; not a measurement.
{"formula": "Ba3NiTa2O9", "space_group": "P-3m1", "property": "relaxed structure and ground state", "method": {"name": "r²SCAN+D3", "program": "dft", "in_general": "The crystal is relaxed with density functional theory in a plane-wave PAW code, using r²SCAN+D3, with spin. That is r²SCAN, a meta-GGA functional, with the D3(BJ) correction for dispersion forces. DFT starts from a learned potential's guess (PET-MAD or PET-OMat) where that lies near the starting structure, and from the starting structure too where the guess goes far. A few collinear magnetic orders are tried wherever a moment survives, and the relaxation keeps the starting symmetry unless such an order lowers it. All this is at 0 K, for perfectly ordered crystals, without zero-point energy, spin–orbit coupling or a Hubbard U. D3 adds an attraction between pairs of atoms, whose strength goes by their elements and their numbers of neighbours. It is used with Becke–Johnson damping and without its three-body term. D4 has one, but its pair terms differ too, since they depend on charges and have other fitted numbers. In the binding between layers, chains or molecules, that difference outweighed the triples in about half of 38 crystals that we compared. For some elements the pairs' strength can change abruptly with the number of neighbours, which put steps of up to 75 meV per atom in the energies of their measured crystals as we scaled the cells. Such steps turned up with Cr, Mn, Fe, Co, Ni, Ge, Mo, Tc, Ru, Pd, In, Sn, W, Re, Tl and Pb, though seldom with some of them."}, "notes": ["The dispersion term of r²SCAN+D3 can change abruptly with an atom's number of neighbours. As we scaled measured crystals' cells, this put steps of up to 15 meV per atom in the energies of some with Ni. We didn't check this crystal or its elements' references for such a step. One could make its cell and energy wrong."], "values": {"volume_Å3_per_atom": 13.43, "density_g_per_cm3": 8.05, "formation_energy_eV_per_atom": -3.094, "band_gap_eV": 3.17, "least_direct_gap_eV": 3.17, "magnetic_order": "antiferromagnetic", "net_spin_moment_μB_per_formula_unit": 0.0, "largest_atomic_spin_moment_μB": 1.69}, "structure": {"cell": {"a": 5.74, "c": 7.062}, "sites": [["Ba", "1a", 0, 0, 0], ["Ba", "2d", "1/3", "2/3", 0.3389], ["Ni", "1b", 0, 0, 0.5], ["Ta", "2d", "1/3", "2/3", 0.8229], ["O", "3e", 0.5, 0, 0], ["O", "6i", 0.1709, 0.8291, 0.6743]], "relaxed_in": "r²SCAN+D3", "starting_structure": "a measured one from the Crystallography Open Database", "before_relaxation": {"space_group": "P-3m1", "cell": {"a": 5.755, "c": 7.075}, "sites": [["Ba", "1a", 0, 0, 0], ["Ba", "2d", "1/3", "2/3", 0.3365], ["Ni", "1b", 0, 0, 0.5], ["Ta", "2d", "1/3", "2/3", 0.8226], ["O", "3e", 0.5, 0, 0], ["O", "6i", 0.1695, 0.8305, 0.6743]]}}, "measured": ["Measured at an unlisted temperature: a = 5.755 Å and c = 7.075 Å (Lufaso, Chemistry of Materials, 2004; COD 4000402). The relaxed volume is 0.7% smaller. In the measured cell, the relaxed fractional coordinates put every atom within 0.02 Å of its measured place."], "notes_on_the_results": {"notes": ["Relaxed Ba₃NiTa₂O₉: space group P-3m1, 15 atoms in the primitive cell, 13.43 Å³ per atom, 8.05 g/cm³", "Neighbours: Ba1 has 12 O (6 at 2.86 and 6 at 2.87 Å) [BaO₁₂ cuboctahedron]. Ba2 has 12 O (9 at 2.87 and 3 at 2.91 Å) [BaO₁₂ cuboctahedron]. Ni has 6 O at 2.10 Å [NiO₆ octahedron]. Ta has 6 O (3 at 1.93 and 3 at 2.08 Å) [TaO₆ octahedron]. O1 has 2 Ta at 2.08 Å (180° apart) and 4 Ba (2 at 2.87 and 2 at 2.91 Å). O2 has 1 Ta at 1.93 Å, 1 Ni at 2.10 Å (Ta–O–Ni 177°) and 4 Ba (1 at 2.86 and 3 at 2.87 Å). The shortest Ba–Ta distance is 3.42 Å and Ba–Ni 3.50 Å.", "Formation energy: −3.094 eV per atom, from bcc Ba (space group Im-3m), ferromagnetic fcc Ni (space group Fm-3m), bcc Ta (space group Im-3m) and O₂ molecules.", "Magnetism: antiferromagnetic, with no net moment. Spins are opposed in 2/3 of the Ni–Ni pairs at 5.74 Å and in none at 7.06 Å. The spins form alternating (100) layers, 5.0 Å apart. The moments within atomic spheres, whose radii are about 0.4 of each atom's shortest bond and so grow with it, are Ni ±1.69, O2 ±0.04 μB.", "This is the lowest state found from five collinear starts. On the structure relaxed from parallel spins, rougher runs with fewer k-points give the states these energies in meV per Ni, by the share of Ni–Ni pairs that are opposed: this order (2/3 at 5.74 Å and none at 7.06 Å), −2.4; 2/3 at 5.74 Å and all at 7.06 Å, −1.1; none at 5.74 Å and all at 7.06 Å, −1.1; parallel, 0. With the full k-points, and relaxed only where that promised a gain, this state lies 1.5 meV per Ni below parallel spins. This order promised next to none, so its structure is the one to which the parallel start relaxed. The list leaves out the state without moments, which lies at +1868.", "Band gap (r²SCAN+D3): 3.17 eV, direct. That is in the zone of the magnetic cell, which is twice as large as the crystal's primitive cell and folds its bands."]}, "run_times": {"this_calculation": ["r²SCAN+D3 single point, 6 runs: from 4 s (15 atoms, 36 k-points, light settings) to 29 s (15 atoms, 4×4×4 k-mesh, spin-polarised) on 4 vCPUs, summing to 76 s.", "r²SCAN+D3 single point, 4 runs (spin-polarised): from 10 s (15 atoms, 243 k-points) to 16 s (30 atoms, 144 k-points) on 16 vCPUs, summing to 47 s.", "r²SCAN+D3 relaxation (15 atoms, 4×4×4 k-mesh, spin-polarised, 6 steps): 26 s on 16 vCPUs (AMD EPYC).", "r²SCAN+D3 single point with band energies, 2 runs (30 atoms, 144 k-points, spin-polarised): 21 s (bands at 26 k-points) and 47 s (bands at 72 k-points) on 16 vCPUs (AMD EPYC).", "s-dftd3, D3 dispersion energies at several volumes (15 atoms): 1 s on 4 vCPUs (AMD EPYC).", "Together these used 43 vCPU-minutes."]}}